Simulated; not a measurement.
{"formula": "MnTiO4", "space_group": "I-4m2", "property": "refractive index and optical absorption", "method": {"name": "r²SCAN+U by independent particles, moved to HSE06's gap, without excitons, local fields, phonons or spin–orbit coupling", "program": "dft", "known_error": "We have no test on magnets, and in our tests on 54 other crystals with direct gaps over 1.2 eV, it missed the refractive index measured below the gap by 3% on average."}, "notes": ["In a magnet one shift for all transitions is crude, and those within an ion's own shell, which colour many such crystals, are missing.", "The onsets share the error of HSE06's gap. In our tests on 44 magnetic insulators of 3d metals, HSE06 missed the measured gap, mostly an edge of absorption, by 0.7 eV on average, and was usually too wide.", "Coordinates of k are in the reciprocal axes of the conventional cell.", "The remaining notes are on the crystal's structure and ground state.", "In our tests on oxides, the gap in r²SCAN with a U missed measured ones by 0.5 eV on average, and was about as often too wide as too narrow.", "r²SCAN+U can choose the wrong magnetic order, or give one to a crystal that really has none."], "values": {"refractive_index_at_long_wavelengths": 2.62, "electronic_permittivity": 6.86, "refractive_index_at_589_nm": 3.01, "refractive_index_at_589_nm_by_polarisation": {"across c": 3.21, "along c": 2.58}, "birefringence_at_long_wavelengths": 0.265, "birefringence_at_589_nm": 0.629, "abbe_number": null, "onset_of_direct_absorption_at_1_per_μm_eV": 1.84, "onset_above_band_gap_eV": 0.21, "onset_of_direct_absorption_at_10_per_μm_eV": 2.17, "direct_absorption_at_589_nm_per_μm": 9.9, "efficiency_of_an_ideal_solar_cell_0.5_μm_thick_by_direct_absorption_percent": 22.5}, "structure": {"cell": {"a": 3.741, "c": 9.356}, "sites": [["Mn", "2a", 0, 0, 0], ["Ti", "2c", 0, 0.5, 0.25], ["O", "4e", 0, 0, 0.2013], ["O", "4f", 0, 0.5, 0.038]], "relaxed_in": "r²SCAN+U (U = 1.7 eV on Mn and 1.4 eV on Ti)", "starting_structure": "a calculated one from the Alexandria database"}, "ground_state": {"method": "r²SCAN+U", "program": "dft", "energy_above_hull_meV_per_atom": 58, "magnetic_order": "ferromagnetic"}, "notes_on_the_results": {"notes": ["Every transition is moved up by 0.90 eV, which makes the least direct gap 1.84 eV, as in HSE06. The band gap in HSE06 is 1.63 eV, and without a phonon or the flip of a spin nothing is absorbed between the two.", "The transition across r²SCAN+U's least direct gap, at the zone-boundary point k = (0, 0, 1), is allowed: its Kane energy 2|p|²/m is 2.30 eV, as a mean over polarisations (3.5 across c and 0.00 along c). That is summed over the 2 transitions within about 0.03 eV of the lowest.", "Some polarisation reaches 1 per μm at 1.84 eV, and at 3.01 eV all of them do, a spread of 1.17 eV. By axis, it is first reached at 1.84 eV across c and 3.01 eV along c.", "Up to 9 eV, the mean ε₂, smoothed by 0.1 eV, has peaks of 5.1 at 2.5 eV, 5.2 at 3.2 eV, 9.0 at 5.4 eV and 7.4 at 8.5 eV.", "Light of 589 nm lies above the direct gap, so the index there is the real part of a complex one, which we haven't tested and which can change fast with the wavelength. The mean index doesn't rise from 656 nm to 486, where it is 3.20 and 2.89, so it has no Abbe number.", "Sunlight (AM1.5G) offers 24.6 mA/cm² above the band gap of 1.63 eV, of which a film 500 nm thick on a mirror, with no reflection at its front, absorbs 18.5 by direct transitions. With only the radiative loss of a perfect absorber with that gap, a film's efficiency would be 22.5%.", "The remaining notes are on the crystal's structure and ground state.", "Another structure of this formula, one from Alexandria in space group P2_1/c, lies 39 meV per atom below the crystal."]}, "run_times": {"this_property": ["HSE06 single point with band energies (6 atoms, 147 k-points, bands at 4 k-points, spin-polarised): 15 s on 16 vCPUs (AMD EPYC).", "r²SCAN+U single point with independent-particle optics (6 atoms, 576 k-points, 54 bands, k·p interpolation between the k-points, spin-polarised): 50 s on 4 vCPUs (Intel Xeon).", "r²SCAN+U single point with independent-particle optics (6 atoms, 576 k-points, 1 k-point for the optics, 19 empty bands, spin-polarised): 36 s on 4 vCPUs (Intel Xeon).", "Together these used 9.7 vCPU-minutes."]}}